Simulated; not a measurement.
{"formula": "Mo4SiB", "space_group": "P4/mcc", "property": "relaxed structure and formation energy", "method": {"name": "r²SCAN", "program": "dft", "known_error": "On alloys and other crystals with few anions or none in our tests, it missed measured formation enthalpies by 0.05 eV per atom and volumes by 1.5% on average. Its competing phases and elements may have used any of our builds. Put on one zero, their energies agreed within 0.13 meV per atom in nine of ten, but about one magnetic run in fifty ended in another state."}, "notes": ["A learned potential took the relaxation's first steps, and DFT finished it. No distortion of lower symmetry was looked for, except any that an order of spins or orbitals brings, so the crystal may be unstable against one.", "The hull is built from a list of measured and predicted phases of these elements, in the same method. Most of those were relaxed by a learned potential and then loosely by DFT, which in a few left the potential's cell as it was.", "In our tests the cohesive energies of 22 transition metals missed by 0.4 eV per atom on average, and a compound carries its elements' errors in proportion.", "The states at the Fermi level are averaged over about 0.1 eV.", "The formation energy is relative to bcc Mo, diamond Si and α-rhombohedral B.", "Our list of phases has no other structure of this formula, so none was compared."], "structure": {"cell": {"a": 5.727, "c": 4.85}, "sites": [["Mo", "8m", 0.1781, 0.3479, 0], ["Si", "2a", 0, 0, 0.25], ["B", "2c", 0.5, 0.5, 0.25]], "relaxed_in": "r²SCAN", "before_relaxation": {"source": "a calculated one from the Alexandria database", "space_group": "P4/mcc", "cell": {"a": 5.764, "c": 4.869}, "sites": [["Mo", "8m", 0.1781, 0.3482, 0], ["Si", "2a", 0, 0, 0.25], ["B", "2c", 0.5, 0.5, 0.25]]}}, "values": {"formation_energy_eV_per_atom": -0.303, "energy_above_hull_meV_per_atom": 92, "cohesive_energy_eV_per_atom": 5.87, "band_gap_eV": 0.0, "states_at_fermi_level_per_eV_per_atom": 0.68, "unenhanced_sommerfeld_coefficient_mJ_per_K2_per_mol_of_atoms": 1.61, "density_g_per_cm3": 8.82, "volume_Å3_per_atom": 13.26, "magnetic_order": "none", "dimensions_of_bonding": 3, "is_polar": false, "nearest_neighbours_Å": {"Mo–B": 2.37, "Si–Si": 2.43}, "neighbours": {"Mo": "2 B at 2.37 Å, 2 Si at 2.55 Å and 11 Mo at 2.68 to 3.17 Å", "Si": "2 Si at 2.43 Å and 8 Mo at 2.55 Å", "B": "8 Mo at 2.37 Å and 2 B at 2.43 Å"}, "lowest_mixture_of_other_formulas": [{"formula": "Mo3Si", "space_group": "Pm-3n", "share_of_atoms": 0.667, "formation_energy_eV_per_atom": -0.329, "structure_is_from": "the Materials Project"}, {"formula": "MoB", "space_group": "I4_1/amd", "share_of_atoms": 0.333, "formation_energy_eV_per_atom": -0.525, "structure_is_from": "the Materials Project"}], "energy_above_that_mixture_meV_per_atom": 92}, "notes_on_the_results": {"notes": ["No lower state came from starting with parallel or opposed spins."]}, "run_times": {"relaxation_and_ground_state": ["The learned potential PET-MAD, first guess at the structure, which DFT may not use (12 atoms): 10 s on 4 vCPUs (Intel Xeon).", "r²SCAN single point, 11 runs (12 atoms): from 7 s (180 k-points, light settings) to 23 s (180 k-points, spin-polarised, light settings) on 4 vCPUs, summing to 2.7 min.", "r²SCAN single point (24 atoms, 90 k-points, spin-polarised, light settings): 12 s on 16 vCPUs (Intel Xeon).", "r²SCAN relaxation, 2 runs (12 atoms): 9 s (250 k-points, 6 steps) and 12 s (504 k-points, 5 steps) on 16 vCPUs (AMD EPYC).", "r²SCAN single point with band energies (12 atoms, 288 k-points, bands at 153 k-points): 9 s on 16 vCPUs (AMD EPYC).", "Together these used 23 vCPU-minutes."]}}